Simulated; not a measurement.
{"formula": "TbZnSn", "space_group": "P6_3/mmc", "property": "Mössbauer parameters", "of": {"nucleus": "119Sn"}, "method": {"name": "r²SCAN", "program": "our DFT code", "known_error": "In our tests its isomer shifts missed 27 measured ones by 0.12 mm/s on average, and its splittings were typically a quarter off, and too large for tin(II)."}, "notes": ["The parameters are for atoms at rest. Velocities are for the γ ray of 23.87 keV. The splitting has the sign of eQVzz, for the excited level's tabulated quadrupole moment Q of −132 mb (Stone, IAEA, INDC(NDS)-0833, 2021).", "The isomer shift is against CaSnO₃ or SnO₂, from the density at the nucleus by a straight line that is fitted to the measured shifts of 27 sites. How well it ranks similar crystals hasn't been tested. Any hyperfine field from the 4f moments of Tb is left out.", "Spin–orbit coupling is left out, which can move the gradients at and beside Sn. In our tests it moved some heavy elements' by next to nothing, and Bi's in Bi₂Se₃ by over half.", "The remaining notes are on the crystal's structure and ground state.", "Tb is calculated as trivalent, with its 4f electrons held in the core, so their moment and levels are left out. Its PAW file is pslibrary's, regenerated with an added f projector that was set by agreement with VASP.", "The ground state's values with spin–orbit coupling are our DFT code's without it, plus the changes that VASP finds in r²SCAN, since our DFT code can't add it with our PAW files that hold 4f electrons in the core."], "structure": {"cell": {"a": 4.46, "c": 16.099}, "sites": [["Tb", "2a", 0, 0, 0], ["Tb", "2b", 0, 0, 0.25], ["Zn", "4f", "1/3", "2/3", 0.161], ["Sn", "4f", "1/3", "2/3", 0.6146]], "relaxed_in": "r²SCAN", "starting_structure": "a calculated one from the Materials Project"}, "values": {"sites": {"Sn": {"isomer_shift_mm_per_s": 1.7, "quadrupole_splitting_mm_per_s": 0.36, "Vzz_1e21_V_per_m2": -4.38, "asymmetry": 0, "Vzz_axis": "along c"}}}, "ground_state": {"method": "r²SCAN", "program": "our DFT code", "energy_above_hull_meV_per_atom": 0, "magnetic_order_without_4f_moments": "none"}, "notes_on_the_results": {"notes": ["By Löwdin's projections, Sn's valence shell holds 1.44 s and 3.56 p electrons, of which the p orbital along the axis of Vzz holds 1.18 electrons, and the two across it 1.19 each on average. These counts move charge from anions to cations, so they compare only between sites with like neighbours, and to about 0.03 electron. In our tests an imbalance of under 0.2 electron followed the gradient poorly. In a few test crystals an s electron was worth about +3.6 mm/s of shift, and a p electron −0.4."]}, "run_times": {"this_property": ["Our DFT code, r²SCAN single point with electric field gradients (12 atoms, 784 k-points): 11 s on 16 vCPUs (AMD EPYC).", "Our DFT code, r²SCAN single point with electric field gradients (12 atoms, 363 k-points): 18 s on 4 vCPUs (AMD EPYC).", "Our DFT code, r²SCAN single point (12 atoms, 363 k-points): 23 s on 4 vCPUs (AMD EPYC).", "Together these used 5.7 vCPU-minutes."]}}